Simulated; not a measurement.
{"formula": "Hf2ZrNiCu2Ga3", "space_group": "Amm2", "property": "optical response and colour of a metal", "method": {"name": "r²SCAN", "program": "dft", "known_error": "In our tests on 21 metals, its reflectance near 633 nm missed the measured one by 4 percentage points in the median, but by 19 to 28 in copper, TiN and AuAl₂, and in an earlier test by 38 in VN."}, "notes": ["The spectrum is that of independent particles, without local fields or spin–orbit coupling. The free electrons' damping isn't calculated, but taken as 0.1 eV. The transitions between bands are smeared by 0.1 eV, and their lifetimes, which would smooth peaks and dips, are left out.", "A reflectance is a flat surface's at normal incidence, and the colour is that of its mirror reflection in daylight. They and ε are means over polarisations. The film is free-standing and has that mean ε, and the sunlight is AM1.5G. The sphere is far smaller than the wavelength, and a value for a range is a mean over photon energy.", "r²SCAN puts the filled d bands of Cu too high, so any transitions from them begin too low, in a true metal by some tenths of an eV.", "The lowest plasmon is taken as the first energy at which ε₁ rises through zero with an ε₂ under 2, or under 5 if that zero is sharp. The strongest peak of energy loss can lie far higher. Over 8 eV ε₁ often grazes zero, so the plasmon can be many eV wide, and another zero could have counted. Its energy hasn't been tested against measurement."], "structure": {"cell": {"a": 3.894, "b": 11.246, "c": 6.446}, "sites": [["Hf", "4d", 0, 0.2051, 0], ["Zr", "2a", 0, 0, 0.3838], ["Ni", "2a", 0, 0, 0.7992], ["Cu", "4e", 0.5, 0.1682, 0.2943], ["Ga", "2b", 0.5, 0, 0.0432], ["Ga", "4e", 0.5, 0.1235, 0.671]], "relaxed_in": "r²SCAN", "starting_structure": "a calculated one from the Open Quantum Materials Database"}, "values": {"unscreened_plasma_energy_of_free_electrons_eV": 2.72, "least_unscreened_plasma_energy_over_polarisations_eV": 1.93, "polarisation_of_plasmon_and_onset": "along a", "lowest_plasmon_eV": 16.01, "interband_onset_eV": null, "reflectance_percent": {"450 nm": 52, "550 nm": 50, "633 nm": 53, "650 nm": 54}, "permittivity_at_633_nm": {"ε1": 2.3, "ε2": 21}, "interband_ε2": {"0.5 eV": 40, "0.75 eV": 39, "1 eV": 32, "1.25 eV": 26, "1.5 eV": 30, "2 eV": 21, "3 eV": 15, "5 eV": 11}, "colour_CIELAB": {"L*": 76, "a*": 2, "b*": -1, "C*": 3}, "sunlight_absorbed_by_an_opaque_piece_percent": 45, "daylight_through_a_10_nm_film_percent": 23, "width_of_hyperbolic_range_eV": 0.0, "absorption_of_a_small_sphere_in_water_um2_per_um3": {"400 to 700 nm": 13, "700 to 1350 nm": 4.8}, "mean_interband_ε2_from_800_to_2500_nm": 33}, "ground_state": {"method": "r²SCAN", "program": "dft", "energy_above_hull_meV_per_atom": 11, "magnetic_order": "none"}, "notes_on_the_results": {"notes": ["The free electrons' plasma energy is 2.72 eV (3.7 along a, 2.1 along b and 1.9 along c). The plasmon is given for light polarised along a, where the crystal conducts best. That polarisation's ε₁ first rises through zero at 1.31 eV, but with an ε₂ of 13 that is too damped to count as a plasmon. The lowest zero that is sharp, or has little loss, is the plasmon at 16.01 eV.", "For light polarised along a, the ε₂ of the transitions between bands is already over 1 at 0.3 eV, the lowest energy that is looked at, so no onset is given. A clear window, in which it stays under 1 just above the plasmon, is looked for only where the plasmon lies under 5 eV.", "At 633 nm, depending on the polarisation, it reflects 48% along a, 55% along b and 56% along c, a contrast of 8 points.", "The absorption of a small sphere of it in water has no strong, clear peak between 0.5 and 5 eV, but rises to 46 μm² per μm³ by 5 eV. The sphere's plasmon needs ε₁ near −3.5 and a small ε₂.", "From 2.72 eV to 3.79 eV, ε₁ is negative for one polarisation and positive for another, and that is the widest of several such stretches. But to count as hyperbolic it has to be larger in size than ε₂ in both, and no such range is 0.05 eV wide. Within that stretch it comes nearest at 3.00 eV, where ε is 2.1 + 11i along a, −2.3 + 17i along b and −1.2 + 17i along c."]}, "run_times": {"this_property": ["r²SCAN single point with independent-particle optics (9 atoms, 420 k-points, 210-point k-mesh for the optics, 143 bands, k·p interpolation between the k-points): 2.2 min on 4 vCPUs (AMD EPYC)."]}}